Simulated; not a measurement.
{"material": "amorphous Si₃N₄", "defect": "interstitial Ru", "method": "These results are calculated by density functional theory, in the hybrid HSE06 unless a key names another functional. The film is modelled by 6 periodic cells, with no surface, which were chosen from 32 for a low energy, a wide gap and few dangling bonds. First learned NEP potentials quenched them from the melt at about 20 K/ps and a chosen density, with springs against gas molecules, and the learned PET-MAD-S 1.6 annealed those. r²SCAN then aged each by keeping whichever of over 100 local disturbances lowered it, and r²SCAN+rVV10 relaxed it to zero stress. Plain r²SCAN then relaxed its atoms once more. Each site is a random hollow of a cell. The film only relaxes about the defect, and isn't melted or annealed with it, so an impurity that was there during growth may be bonded otherwise. The search can move the defect by a bond or more, and to another place at each charge. Our plane-wave PAW DFT code relaxed each charge at fixed volume and spin, first in r²SCAN (500 eV) from distorted starts and from the neighbouring charges' structures, and then in HSE06 (450 eV) from the best of those, at Γ. Spin–orbit coupling and zero-point motion are left out. Charged cells have Kumagai and Oba's correction, and vertical levels that of Gake et al., both in our own code, with the film's dielectric constants from perturbation theory in r²SCAN, at Γ in one to three of its cells.", "known_error": "In our tests, mostly on vacancies, H and main-group guests in oxides and nitrides, a site's thermodynamic level in HSE06 moved by 0.05 eV in VASP at the same structures (root mean square), by 0.2 in a cell four times as large, and by 0.2 with 60% more starts, which moved a mean of six sites by 0.1. Most hardly moved, and a few by 1 eV or more. Those starts moved HSE06's vertical levels by 0.4 eV, and formation energies in both HSE06 and r²SCAN by 0.2, apart from two sites in Si₃N₄. Where we compared them, HSE06's gaps of such cells lay from about 1.5 eV under measured ones (SiO₂ and AlN) to about 1 over (Nb₂O₅), so whether a level near an edge is in a real film's gap isn't settled.", "check_against_measurements": "We found no measured level of an identified defect in an amorphous nitride. In HSE06, eleven vertical levels in amorphous oxides were 0.9 eV from measured absorption, photoemission and detrapping energies (root mean square), which misses our bar of 0.6, though an absorption also has the attraction that these leave out. The error in a change was 1.2 eV, against 2.1 for predicting none. HSE06's thermodynamic levels in two silicate glasses failed against redox potentials in melts: under 80% of pairs were in order, and changes were worse than predicting none. A melt compensates each charge and these cells don't, and the errors follow the defect's charge, by about 1 eV for each unit.", "definitions": "A level is the Fermi level at which two relaxed charges are equal in energy, whatever barrier lies between them. A vertical level keeps the atoms of its first charge, and has no attraction between electron and hole. Each method's edges are its own highest filled and lowest empty levels of the same cell with nothing added. They can be tail states, and they and the film's own traps can lie on the miscoordinated atoms that a fast quench leaves. U is the level at which a charge gains an electron less that at which it loses one. It is given only at sites where every carrier is on or beside the defect, and the spin on the Ru changes in both steps with no bond between anions made or broken, so its mean needn't be the difference of the mean levels. A carrier counts as spread if under about half of it lies in a sphere of 15 atoms' volume. So small a cell can't hold a shallow, hydrogen-like state. A state with no unpaired electron is spin-restricted. Each method has its own state of each charge, which is the lowest that it found, except that one with a spread carrier has to be 0.7 eV lower to count, and one with a carrier trapped elsewhere 0.5 eV. Charges that weren't tried can be lower, as the film itself can trap further carriers. A bond is any contact within 0.45 Å of the covalent radii's sum that no third atom bridges at over 80°. Formation energies have the Fermi level at the method's own valence edge, and exchange atoms with hcp Ru. They leave out what the glass itself gained, where undoing the defect shows a gain. If the Ru held all the change, its formal valence would be the charge. An atom's spin or share is that in its Voronoi cell.", "charges_tried": ["+3", "+2", "+1", "0"], "charges_left_out_as_too_large_for_the_cell": ["+6", "+5", "+4"], "site": "2 of 6", "place_angstrom": [2.98, 1.06, 5.63], "the_host_cells_atoms_by_number_of_bonds_in_r2scan": {"N": {"2": 1, "3": 60, "4": 3}, "Si": {"4": 46, "5": 2}}, "structure_before_relaxing_made_from_the_r2scan_host": {"lattice_angstrom": [[10.619, -0.158, -0.106], [-0.158, 10.69, -0.141], [-0.106, -0.141, 10.479]], "positions_angstrom": {"N1": [0.55, 4.46, 7.62], "N2": [4.6, 6.64, 1.6], "N3": [0.06, 0.04, 9.48], "N4": [8.17, 7.61, 5.54], "N5": [5.01, 1.41, 7.91], "N6": [9.99, 6.92, 7.73], "N7": [3.79, 0.19, 2.84], "N8": [1.54, 6.43, 2.78], "N9": [5.34, 2.45, 2.53], "N10": [9.63, 4.79, 9.61], "N11": [8.57, 9.39, 0.23], "N12": [2.85, 2.61, 3.83], "N13": [8.96, 4.4, 1.33], "N14": [6.06, 8.9, 1.23], "N15": [9.39, 5.34, 3.94], "N16": [0.97, 1.73, 7.36], "N17": [8.9, 1.53, 7.37], "N18": [7.3, 2.91, 9.3], "N19": [1.65, 4.62, 5.12], "N20": [2.07, 8.1, 8.61], "N21": [0.48, 9.07, 1.73], "N22": [0.34, 3.34, 2.8], "N23": [2.88, 5.61, 7.9], "N24": [4.03, 3.67, 6.18], "N25": [1.42, 6.94, 6.08], "N26": [4.28, 9.87, 5.14], "N27": [3.47, 9.45, 0.34], "N28": [5.15, 1.53, 4.97], "N29": [1.36, 10.52, 4.1], "N30": [-0.05, 8.21, 4.43], "N31": [8.09, 2.64, 3.16], "N32": [10.11, 2.69, 4.92], "N33": [9.4, 1.93, 0.3], "N34": [3.03, 3.09, 8.62], "N35": [6.72, 2.96, 6.47], "N36": [8.3, 8.12, 2.8], "N37": [1.63, 1.11, 1.49], "N38": [6.93, 7.29, 7.66], "N39": [3.98, 5.3, 3.74], "N40": [2.85, 8.22, 4.15], "N41": [4.43, 7.19, 9.51], "N42": [4.89, 9.41, 8.45], "N43": [5.58, 4.73, 8.1], "N44": [5.77, 7.71, 4.06], "N45": [2.2, 6.57, 0.4], "N46": [4.1, 1.62, 0.25], "N47": [9.72, 0.06, 5.54], "N48": [6.36, 5.55, 5.37], "N49": [7.35, 0.08, 9.34], "N50": [6.81, -0.2, 6.52], "N51": [6.74, 5.3, 2.7], "N52": [0.83, 9.57, 6.78], "N53": [9.88, 0.44, 2.74], "N54": [7.0, 0.95, 1.13], "N55": [2.98, 3.95, 1.55], "N56": [4.83, 7.48, 6.45], "N57": [7.17, 5.92, -0.07], "N58": [9.87, 6.99, 0.83], "N59": [8.34, 4.55, 7.32], "N60": [5.41, 4.22, 0.36], "N61": [8.78, 9.35, 7.65], "N62": [2.68, 0.18, 8.81], "N63": [6.59, 10.54, 3.47], "N64": [0.72, 2.88, 10.04], "Si65": [0.19, 9.79, 5.16], "Si66": [4.62, 8.1, 0.63], "Si67": [0.58, 10.62, 2.52], "Si68": [3.36, 0.32, 1.18], "Si69": [1.91, 2.86, 2.38], "Si70": [5.16, 2.37, 6.41], "Si71": [6.01, 0.01, 8.06], "Si72": [3.22, 4.07, 4.69], "Si73": [8.54, 7.73, 7.23], "Si74": [5.89, 0.03, 5.09], "Si75": [6.84, 1.52, 2.72], "Si76": [4.31, 8.19, 5.04], "Si77": [7.69, 1.59, 10.31], "Si78": [8.51, -0.06, 6.72], "Si79": [5.98, 5.63, 1.19], "Si80": [5.6, 5.83, 3.87], "Si81": [3.21, 9.35, 9.07], "Si82": [0.13, 4.29, 4.31], "Si83": [1.45, 7.29, 4.33], "Si84": [6.7, 8.83, 2.92], "Si85": [3.69, 1.57, 9.02], "Si86": [9.71, 1.98, 3.33], "Si87": [8.93, 9.93, 9.21], "Si88": [9.95, 3.58, 0.15], "Si89": [8.23, 4.39, 2.87], "Si90": [1.65, 5.39, 6.66], "Si91": [4.47, 3.08, 1.15], "Si92": [3.94, 4.32, 7.79], "Si93": [1.3, 3.11, 8.44], "Si94": [10.22, 1.64, 6.21], "Si95": [6.99, 10.07, 0.37], "Si96": [4.25, 1.71, 3.57], "Si97": [9.39, 8.5, 1.46], "Si98": [3.05, 5.73, 2.02], "Si99": [9.09, 7.19, 4.14], "Si100": [6.51, 7.19, 5.89], "Si101": [0.37, 1.46, 0.15], "Si102": [1.14, 0.17, 8.07], "Si103": [8.85, 5.76, 0.32], "Si104": [7.93, 2.86, 7.65], "Si105": [2.77, 6.66, 9.3], "Si106": [0.94, 7.31, 1.36], "Si107": [5.31, 7.75, 8.09], "Si108": [6.71, 4.64, 6.7], "Si109": [2.96, 9.94, 4.0], "Si110": [6.38, 4.36, 9.57], "Si111": [0.9, 7.96, 7.35], "Si112": [9.78, 5.19, 8.0], "Ru113": [2.98, 1.06, 5.63]}}, "gap_in_hse06_ev": 4.48, "gap_in_r2scan_ev": 3.59, "levels": [{"charges": "+3/+2", "above_valence_edge_in_hse06_ev": 0.33, "below_conduction_edge_in_hse06_ev": 4.15, "above_valence_edge_in_r2scan_ev": -0.1}, {"charges": "+2/+1", "above_valence_edge_in_hse06_ev": 1.39, "below_conduction_edge_in_hse06_ev": 3.09, "above_valence_edge_in_r2scan_ev": 0.74}, {"charges": "+1/0", "above_valence_edge_in_hse06_ev": 2.64, "below_conduction_edge_in_hse06_ev": 1.84, "above_valence_edge_in_r2scan_ev": 1.9}], "vertical_levels": [{"from_charge": "+3", "to_charge": "+2", "above_valence_edge_in_hse06_ev": 1.0, "below_conduction_edge_in_hse06_ev": 3.47}, {"from_charge": "+2", "to_charge": "+3", "above_valence_edge_in_hse06_ev": -0.72, "below_conduction_edge_in_hse06_ev": 5.2, "notes_on_hse06": ["Here it lies within the valence band."]}, {"from_charge": "+2", "to_charge": "+1", "above_valence_edge_in_hse06_ev": 2.43, "below_conduction_edge_in_hse06_ev": 2.05}, {"from_charge": "+1", "to_charge": "+2", "above_valence_edge_in_hse06_ev": 0.39, "below_conduction_edge_in_hse06_ev": 4.09}, {"from_charge": "+1", "to_charge": "0", "above_valence_edge_in_hse06_ev": 3.34, "below_conduction_edge_in_hse06_ev": 1.14}, {"from_charge": "0", "to_charge": "+1", "above_valence_edge_in_hse06_ev": 1.63, "below_conduction_edge_in_hse06_ev": 2.85}], "u_by_charge_in_hse06_ev": {"+2": 1.06, "+1": 1.25}, "states_in_hse06": [{"charge": "+3", "unpaired_electrons": 1, "carriers": "on or beside the defect", "lowest_of_the_charges_tried_at_fermi_levels": "below 0.33 eV", "formation_energy_in_r2scan_ev": 1.6, "correction_included_in_hse06_ev": 2.74, "bonds_of_the_added_Ru": "N at 1.99, N at 2.04, N at 2.18, N at 2.23, N at 2.53, N at 2.62 Å", "atoms_with_most_spin": [{"atom": "Ru113", "spin": 0.84}], "unpaired_electrons_tried_in_either_method": [1, 3, 5], "starts": {"HSE06": 1, "r²SCAN": 22}, "largest_force_ev_per_angstrom": 0.019, "relaxed_positions_of_atoms_that_moved_over_0.15_angstrom": {"N8": [1.39, 6.26, 2.98], "N12": [2.91, 2.7, 3.72], "N15": [9.46, 5.47, 3.82], "N19": [1.69, 4.46, 5.11], "N22": [0.44, 3.47, 2.7], "N29": [1.39, 10.67, 4.24], "N31": [8.21, 2.7, 3.26], "N32": [10.47, 2.44, 4.93], "N45": [2.24, 6.59, 0.57], "Si69": [1.97, 2.89, 2.21], "Si72": [3.35, 4.19, 4.62], "Si82": [0.43, 4.91, 3.7], "Si86": [9.85, 2.09, 3.33], "Si94": [10.09, 1.51, 6.26], "Si98": [3.19, 5.72, 1.96], "Ru113": [1.79, 2.29, 5.37]}}, {"charge": "+2", "unpaired_electrons": 0, "carriers": "on or beside the defect", "lowest_of_the_charges_tried_at_fermi_levels": "above 0.33 eV and below 1.39 eV", "formation_energy_in_r2scan_ev": 1.5, "correction_included_in_hse06_ev": 1.46, "bonds_of_the_added_Ru": "N at 2.06, N at 2.14, N at 2.20, N at 2.23, N at 2.39 Å", "other_minima": [{"uncorrected_energy_over_this_in_hse06_ev": 0.11, "unpaired_electrons": 0}, {"uncorrected_energy_over_this_in_hse06_ev": 0.18, "unpaired_electrons": 2}, {"uncorrected_energy_over_this_in_hse06_ev": 1.1, "unpaired_electrons": 4}], "unpaired_electrons_tried_in_either_method": [0, 2, 4], "starts": {"HSE06": 4, "r²SCAN": 21}, "largest_force_ev_per_angstrom": 0.024, "relaxed_positions_of_atoms_that_moved_over_0.15_angstrom": {"N19": [1.68, 4.36, 5.23], "N29": [1.37, 10.66, 4.22], "N32": [10.3, 2.58, 4.86], "Ru113": [1.7, 2.14, 5.34]}}, {"charge": "+1", "unpaired_electrons": 1, "carriers": "on or beside the defect", "lowest_of_the_charges_tried_at_fermi_levels": "above 1.39 eV and below 2.64 eV", "formation_energy_in_r2scan_ev": 2.24, "correction_included_in_hse06_ev": 0.52, "bonds_of_the_added_Ru": "N at 2.08, N at 2.21, N at 2.24 Å", "atoms_with_most_spin": [{"atom": "Ru113", "spin": 0.9}], "other_minima": [{"uncorrected_energy_over_this_in_hse06_ev": 0.34, "unpaired_electrons": 3}], "unpaired_electrons_tried_in_either_method": [1, 3, 5], "starts": {"HSE06": 2, "r²SCAN": 16}, "largest_force_ev_per_angstrom": 0.025, "relaxed_positions_of_atoms_that_moved_over_0.15_angstrom": {"N24": [3.91, 3.57, 6.18], "Ru113": [2.1, 1.73, 5.48]}}, {"charge": "0", "unpaired_electrons": 2, "carriers": "on or beside the defect", "lowest_of_the_charges_tried_at_fermi_levels": "above 2.64 eV", "formation_energy_in_r2scan_ev": 4.14, "bonds_of_the_added_Ru": "N at 2.18, N at 2.23, N at 2.26, Si at 2.55 Å", "atoms_with_most_spin": [{"atom": "Ru113", "spin": 1.8}], "unpaired_electrons_tried_in_either_method": [0, 2, 4], "starts": {"HSE06": 1, "r²SCAN": 13}, "largest_force_ev_per_angstrom": 0.009, "relaxed_positions_of_atoms_that_moved_over_0.15_angstrom": {"N40": [2.81, 8.36, 4.27], "Si109": [2.94, 10.11, 4.17], "Ru113": [2.12, 1.47, 5.48]}}]}